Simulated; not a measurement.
{"material": "amorphous Si₆₅Zr₁₉Mg₁₆ oxynitride with 53% N", "family": "silicate glasses and oxynitrides", "design": {"base": "Si", "second": "Mg", "second_percent": 16, "third": "Zr", "third_percent": 19, "fourth": null, "fourth_percent": 0, "nitrogen": 53}, "nominal_atomic_percent": {"Mg": 6.52, "N": 31.41, "O": 27.85, "Si": 26.48, "Zr": 7.74}, "method": "One cell of this glass, which learned potentials quenched from the melt and DFT then relaxed. One cell's values scatter about the glass's. Springs kept the hot anions from pairing. So fast a quench leaves more disorder than a real glass has, and the composition may really crystallise or unmix. VASP then calculated the cells in r²SCAN+rVV10 at one k-point, without spin. A cell counts as relaxed if no force is over 0.15 eV/Å. A learned potential proposes how the ions follow a strain or a field, and directions in which it slides are pinned. That can leave one cell's modulus a fifth too high. The moduli are Voigt's averages, an upper bound. Neighbours are counted within 1.32 times the cation's usual distance to its three nearest anions, and their means are over the cations. The mean bond length averages each kind of bond's median. The formation energy is from the elements' crystals and molecules, whose runs had their own cutoff and k-meshes, with no correction. The electrons' responses are plain r²SCAN's. The spectrum is of independent electrons on a finer mesh, with the empty bands raised by HSE06's shift. Tauc's line is fitted where α is 30,000 to 200,000 per cm, and no gap is given where it ends well below the cells' lowest transitions. The index is at 633 nm, from ε∞ in a finite field, with that spectrum's dispersion.", "check_against_measurements": {"summary": "Against measurements on dense films and bulk glasses of oxides and oxynitrides, this method's mean error, and its root-mean-square error in a change, were: density 1% low and 5% (45 cases); Young's modulus 18% low and 21% (29 cases); index 1% high and 3% (34 cases); dielectric constant κ 3% low and 37% (76 cases); Tauc gap 13% low and 23% (31 cases, and 1 with no value). Over amorphous materials of all sorts, they were 1% high and 2% for 50 bond lengths, and 1% high and 13% for 53 coordination numbers. No formation energy or thermal conductivity was compared.", "properties": {"density": {"bar": "met", "least_change_taken_as_resolved": "12%"}, "Young's modulus": {"bar": "missed, with an error in a change of 21% (23% among films), against a bar of 11% and 64% for predicting no change", "least_change_taken_as_resolved": "26%"}, "refractive index": {"bar": "missed, with an error in a change of 4.1% among films, against a bar of 3.5% and 19% for predicting no change", "least_change_taken_as_resolved": "7%"}, "dielectric constant κ": {"bar": "missed, with an error in a change of 37% (45% among films), against a bar of 15% and 90% for predicting no change", "least_change_taken_as_resolved": "45%"}, "Tauc gap": {"bar": "missed, with an error in a change of 23%, against a bar of 9% and 39% for predicting no change", "least_change_taken_as_resolved": "26%"}, "mean bond length": {"bar": "missed, with an error in a change of 2.7% among films, against a bar of 2% and 22% for predicting no change", "least_change_taken_as_resolved": "4%"}, "mean coordination number": {"bar": "missed, with an error in a change of 13% (15% among films), against a bar of 10% and 69% for predicting no change", "least_change_taken_as_resolved": "17%"}}}, "atoms_in_the_cell": {"Mg": 7, "N": 30, "O": 26, "Si": 25, "Zr": 7}, "density_g_per_cm3": 3.298, "youngs_modulus_gpa": 147.11, "mean_coordination": 4.385, "mean_bond_length_angstrom": 1.882, "formation_energy_ev_per_atom": -2.023, "bulk_modulus_gpa": 113.392, "shear_modulus_gpa": 57.296, "failures": [], "structure_from_the_learned_potential": {"cubic_cell_side_angstrom": 10.594, "positions_angstrom": {"Mg": [[0.545, 1.621, 1.252], [0.671, 2.178, 8.224], [1.345, 7.124, 1.788], [2.971, 8.768, 7.011], [7.882, 3.35, 7.539], [4.655, 5.054, 7.488], [4.596, 5.428, 4.541]], "N": [[5.961, 1.378, 4.03], [2.205, 0.618, 2.504], [3.129, 4.608, 5.757], [2.726, 9.442, 0.291], [1.302, 3.125, 3.123], [5.565, 1.281, 6.527], [8.976, 4.154, 0.436], [2.201, 7.318, 5.985], [10.107, 6.025, 9.144], [7.866, 6.163, 3.174], [8.351, 5.459, 6.825], [6.591, 2.922, 1.531], [0.188, 0.288, 4.348], [4.746, 7.33, 0.156], [2.057, 6.873, 10.357], [4.114, 2.886, 2.465], [7.551, 10.414, 5.855], [4.137, 9.057, 8.597], [8.109, 2.685, 5.467], [1.622, 10.36, 7.605], [9.276, 2.11, 2.313], [4.285, 9.783, 5.307], [9.764, 3.632, 8.334], [1.554, 8.526, 3.325], [10.171, 7.64, 0.782], [2.853, 5.615, 8.177], [0.969, 2.408, 6.063], [7.265, 8.167, 7.088], [3.256, 1.847, 4.825], [3.202, 2.36, 7.539]], "O": [[3.764, 4.414, 10.403], [7.455, 6.73, 0.06], [9.948, 4.467, 4.24], [1.818, 5.899, 3.658], [10.544, 10.148, 1.731], [0.181, 5.464, 1.965], [8.64, 9.766, 10.576], [1.421, 1.455, 10.019], [6.02, 4.121, 3.998], [6.261, 8.319, 3.919], [8.253, 1.777, 10.302], [7.088, 0.059, 8.725], [6.0, 5.877, 5.958], [0.534, 5.389, 6.611], [8.722, 8.092, 4.792], [0.331, 8.635, 9.06], [4.409, 9.569, 2.561], [9.76, 0.451, 8.581], [5.884, 3.549, 7.866], [8.299, 8.695, 2.287], [3.917, 7.319, 3.952], [9.875, 9.158, 6.761], [4.08, 0.9, 0.698], [6.092, 6.229, 8.481], [4.882, 1.586, 9.236], [1.177, 4.237, 10.127]], "Si": [[0.089, 9.786, 7.993], [5.744, 2.797, 3.048], [2.723, 2.21, 3.166], [2.141, 5.762, 6.668], [9.883, 5.229, 7.602], [2.607, 3.028, 6.083], [8.27, 2.711, 1.1], [7.747, 7.815, 3.533], [8.409, 0.374, 9.555], [2.487, 5.238, 9.755], [6.05, 6.849, 9.997], [4.87, 2.274, 7.758], [2.231, 7.37, 4.333], [0.94, 10.066, 3.077], [7.019, 6.519, 7.088], [0.707, 4.706, 3.287], [7.064, 1.344, 5.409], [3.461, 8.143, 10.064], [9.422, 9.084, 1.192], [4.724, 8.78, 3.931], [4.666, 0.874, 5.071], [0.374, 7.287, 9.902], [3.373, 10.318, 1.57], [8.406, 9.012, 6.088], [10.14, 4.392, 9.827]], "Zr": [[9.965, 2.249, 4.217], [1.66, 0.558, 5.698], [7.883, 4.787, 4.775], [5.943, 9.787, 7.401], [8.83, 6.011, 1.365], [4.773, 2.804, 0.453], [2.995, 0.42, 9.362]]}}, "structure_relaxed_by_dft": {"cubic_cell_side_angstrom": 10.573, "positions_angstrom": {"Mg": [[0.551, 1.637, 1.259], [0.653, 2.14, 8.192], [1.334, 7.102, 1.781], [2.929, 8.739, 7.032], [7.875, 3.347, 7.527], [4.638, 5.036, 7.464], [4.588, 5.42, 4.516]], "N": [[5.959, 1.372, 4.018], [2.201, 0.617, 2.513], [3.125, 4.608, 5.743], [2.716, 9.435, 0.296], [1.296, 3.115, 3.092], [5.565, 1.27, 6.514], [8.975, 4.129, 0.444], [2.174, 7.312, 5.97], [10.099, 6.003, 9.133], [7.826, 6.144, 3.151], [8.324, 5.446, 6.833], [6.596, 2.933, 1.544], [0.17, 0.272, 4.34], [4.726, 7.318, 0.192], [2.054, 6.87, 10.339], [4.116, 2.892, 2.446], [7.553, 10.389, 5.831], [4.128, 9.04, 8.586], [8.102, 2.687, 5.453], [1.619, 10.365, 7.581], [9.264, 2.077, 2.314], [4.237, 9.777, 5.296], [9.76, 3.615, 8.314], [1.535, 8.5, 3.299], [10.139, 7.626, 0.777], [2.842, 5.618, 8.157], [0.983, 2.387, 6.047], [7.253, 8.156, 7.089], [3.261, 1.862, 4.811], [3.221, 2.37, 7.531]], "O": [[3.782, 4.42, 10.369], [7.447, 6.706, 0.029], [9.918, 4.455, 4.223], [1.813, 5.879, 3.65], [10.517, 10.129, 1.712], [0.184, 5.456, 1.947], [8.605, 9.733, 10.54], [1.41, 1.453, 9.997], [6.008, 4.107, 4.008], [6.241, 8.313, 3.94], [8.236, 1.772, 10.285], [7.066, 0.077, 8.696], [5.987, 5.874, 5.941], [0.527, 5.367, 6.588], [8.701, 8.042, 4.787], [0.359, 8.619, 9.037], [4.412, 9.557, 2.556], [9.737, 0.448, 8.558], [5.893, 3.545, 7.854], [8.265, 8.695, 2.293], [3.898, 7.308, 3.951], [9.862, 9.118, 6.748], [4.072, 0.914, 0.702], [6.04, 6.225, 8.462], [4.888, 1.575, 9.227], [1.196, 4.229, 10.126]], "Si": [[0.095, 9.766, 7.971], [5.738, 2.789, 3.044], [2.726, 2.22, 3.15], [2.129, 5.757, 6.648], [9.863, 5.216, 7.594], [2.615, 3.024, 6.074], [8.264, 2.698, 1.109], [7.715, 7.792, 3.524], [8.386, 0.374, 9.533], [2.491, 5.239, 9.737], [6.02, 6.826, 9.992], [4.886, 2.266, 7.746], [2.21, 7.356, 4.319], [0.924, 10.042, 3.058], [6.998, 6.509, 7.09], [0.7, 4.69, 3.268], [7.063, 1.333, 5.394], [3.456, 8.135, 10.056], [9.386, 9.064, 1.188], [4.702, 8.772, 3.937], [4.665, 0.88, 5.054], [0.375, 7.273, 9.884], [3.368, 10.304, 1.572], [8.39, 8.985, 6.073], [10.14, 4.365, 9.811]], "Zr": [[9.938, 2.229, 4.217], [1.673, 0.539, 5.649], [7.857, 4.794, 4.776], [5.907, 9.756, 7.404], [8.809, 5.99, 1.351], [4.795, 2.812, 0.442], [2.999, 0.441, 9.357]]}}, "run_times": ["melt and quench on the learned potential PET-MAD-S 1.6 (with VASP's single points, to correct its pressure), 6 runs (95 to 103 atoms): 3,046 to 8,708 s each on 4 vCPUs (AMD EPYC, Intel Xeon).", "r²SCAN+rVV10 relaxation in VASP, 6 runs (95 to 103 atoms): 302 to 521 s each on 16 vCPUs (AMD EPYC, Intel Xeon).", "r²SCAN response to a field in VASP, 4 runs (101 to 103 atoms): 626 to 1,457 s each on 16 vCPUs (AMD EPYC, Intel Xeon).", "r²SCAN+rVV10 force constants in VASP, 4 runs (101 to 103 atoms): 419 to 707 s each on 16 vCPUs (AMD EPYC, Intel Xeon).", "r²SCAN+rVV10 elastic constants in VASP, 6 runs (95 to 103 atoms): 604 to 907 s each on 16 vCPUs (AMD EPYC, Intel Xeon).", "HSE06 levels in VASP, 4 runs (101 to 103 atoms): 98 to 171 s each on 16 vCPUs (AMD EPYC, Intel Xeon).", "r²SCAN optical spectrum in VASP, 4 runs (101 to 103 atoms): 503 to 692 s each on 16 vCPUs (AMD EPYC, Intel Xeon)."]}